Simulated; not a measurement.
{"formula": "Sr3SiO5", "space_group": "I4/mcm", "property": "surface energy and band edges", "of": {"face": "(1 0 1)", "termination": "half a plane of O, with O at 0.14 Å and Sr at 1.05 Å beneath it as cut"}, "method": {"name": "r²SCAN on a slab, with HSE06 for the band edges that are marked so", "program": "dft", "known_error": "In our tests on ten faces, ionisation energies were on average 0.4 eV off in HSE06 and 0.8 in r²SCAN, and up to 1.1 and 1.7 too low (MgO), and seven faces' affinities 0.3 and 0.4 eV off on average, and up to 0.9 and 1.2; the surface energy is untested."}, "notes": ["The band edges are the crystal's own, and leave out the face's states in the gap.", "The cut leaves half of one plane on each side, and a face that ends in a whole plane can have very different values.", "The cut breaks 29.6 Sr–O (2.48 to 2.86 Å) bonds per nm², for the two new faces together.", "The slab is bare and stoichiometric. A learned potential (PET-OMat) chose its cut and starting positions, from which r²SCAN relaxed it, with its middle held. A reconstruction may have been missed.", "The remaining notes are on the crystal's structure and ground state.", "The gap in r²SCAN is typically 20 to 30% too narrow, by our tests."], "values": {"surface_energy_J_per_m2": 1.02, "ionisation_energy_eV": 5.03, "electron_affinity_eV": 0.38, "ionisation_energy_hse06_eV": 5.77, "electron_affinity_hse06_eV": 0.21, "gap_at_face_eV": 2.75, "filled_surface_states_above_valence_top_eV": 0.6, "empty_surface_states_below_conduction_bottom_eV": 1.3, "tensile_surface_stress_averaged_over_directions_N_per_m": 0.5, "outer_atoms_move_out_from_slab_middle_A": {"O": -0.32}}, "structure": {"cell": {"a": 6.868, "c": 10.816}, "sites": [["Sr", "4a", 0, 0, 0.25], ["Sr", "8h", 0.1817, 0.6817, 0], ["Si", "4b", 0, 0.5, 0.25], ["O", "4c", 0, 0, 0], ["O", "16l", 0.1331, 0.6331, 0.3421]], "relaxed_in": "r²SCAN", "starting_structure": "a calculated one from the Materials Project", "slab": {"atoms": 108, "thickness_A": 17.4, "surface_cell": {"a": 7.27, "b": 12.13, "gamma": 93.7}}}, "ground_state": {"method": "r²SCAN", "program": "dft", "energy_above_hull_meV_per_atom": 11, "magnetic_order": "none"}, "notes_on_the_results": {"notes": ["The remaining notes are on the crystal's structure and ground state.", "Another structure of this formula, a measured one (COD 4001112) in space group P4/ncc, lies 5 meV per atom below the crystal."]}, "run_times": {"this_property": ["The learned potential PET-OMat, first guess at the structure, which DFT may not use (18 atoms): 14 s on 4 vCPUs (Intel Xeon).", "The learned potential PET-OMat, screening and relaxations of candidate slabs, 3 runs (at most 128 atoms): from 3.7 min (1 face) to 14 min (12 faces) on 16 vCPUs (AMD EPYC), summing to 24 min.", "r²SCAN relaxation in a fixed cell, 2 runs (54 atoms, 6 k-points, cell with vacuum, 6 steps): 49 s to 2.3 min each on 4 vCPUs (Intel Xeon 6975P-C).", "r²SCAN relaxation in a fixed cell, 6 runs (6 k-points, cell with vacuum): from 22 s (54 atoms, 6 steps) to 2.4 min (108 atoms, 7 steps) on 16 vCPUs, summing to 6.4 min.", "r²SCAN single point, 8 runs: from 18 s (18 atoms, 63 k-points) to 82 s (54 atoms, 6 k-points, cell with vacuum) on 4 vCPUs, summing to 6.8 min.", "r²SCAN single point, 6 runs (cell with vacuum): from 19 s (54 atoms, 4 k-points) to 1.7 min (108 atoms, 6 k-points) on 16 vCPUs (Intel Xeon), summing to 4.2 min.", "r²SCAN single point (72 atoms, 6 k-points, cell with vacuum): 3 s on one H100 GPU.", "r²SCAN single point with band energies, 4 runs (cell with vacuum): from 62 s (90 atoms, 9 k-points, bands at 17 k-points) to 2.3 min (108 atoms, 6 k-points, bands at 17 k-points) on 16 vCPUs, summing to 6.2 min.", "r²SCAN single point with band energies (18 atoms, 3×3×3 k-mesh, bands at 1 k-point): 7 s on 4 vCPUs (Intel Xeon).", "HSE06 single point with band energies (18 atoms, 3×3×3 k-mesh, bands at 2 k-points): 12 s on 16 vCPUs (AMD EPYC).", "HSE06 single point, 4 runs (cell with vacuum): from 70 s to 1.9 min (both of those: 54 atoms, 4 k-points) on 16 vCPUs (Intel Xeon), summing to 6.3 min.", "Together these used 13 vCPU-hours and 3 s of an H100.", "These runs were for 4 cuts of its faces together."]}}